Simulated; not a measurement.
{"formula": "Ca2Bi2Se5", "space_group": "P-3m1", "property": "refractive index and optical absorption", "method": {"name": "r²SCAN with spin–orbit coupling, by independent particles, with the shift that would give HSE06's gap without the coupling, and without excitons, local fields or phonons", "program": "dft", "known_error": "In our tests it missed 15 measured gaps of compounds of Tl, Pb or Bi by 0.4 eV on average, mostly too low, and eight refractive indices were 4% too high."}, "notes": ["Each transition is smeared by 0.1 eV, which limits how well an onset is placed.", "Local fields would lower the index and the absorption most for light polarised perpendicular to its layers. In our tests on four layered semiconductors, that index less the one within the layers was 0.2 to 0.6 too high, so a large birefringence may be half the real one, and a small one many times too small or of the wrong sign.", "The remaining notes are on the crystal's structure and ground state.", "The ground state's two gaps alone don't show whether spin–orbit coupling has inverted the bands.", "Without spin–orbit coupling, the gap in r²SCAN+rVV10 of a compound of Pb, Bi or Po can be far wider than the real one, as it is in PbTe and Bi₂Te₃.", "With spin–orbit coupling a gap in r²SCAN+rVV10 is usually too narrow, unless the bands are inverted, so it needn't be nearer the real one than the gap without."], "caution": "Some of these results are doubtful; see the notes after them.", "values": {"refractive_index_at_long_wavelengths": 3.33, "electronic_permittivity": 11.1, "refractive_index_at_589_nm": 3.72, "refractive_index_at_589_nm_by_polarisation": {"across c": 3.77, "along c": 3.65}, "birefringence_at_long_wavelengths": 0.3, "birefringence_at_589_nm": 0.12, "abbe_number": null, "onset_of_direct_absorption_at_1_per_μm_eV": 0.84, "onset_above_band_gap_eV": 0.09, "onset_of_direct_absorption_at_10_per_μm_eV": 1.67, "direct_absorption_at_589_nm_per_μm": 17, "efficiency_of_an_ideal_solar_cell_0.5_μm_thick_by_direct_absorption_percent": 22.5}, "structure": {"cell": {"a": 4.163, "c": 16.638}, "sites": [["Ca", "2d", "1/3", "2/3", 0.1027], ["Bi", "2c", 0, 0, 0.3227], ["Se", "1a", 0, 0, 0], ["Se", "2d", "1/3", "2/3", 0.4147], ["Se", "2d", "1/3", "2/3", 0.7955]], "relaxed_in": "r²SCAN+rVV10", "starting_structure": "a calculated one, made by putting other elements into a structure from the Materials Project or the Crystallography Open Database and relaxing it with the learned potential PET-OMat"}, "ground_state": {"method": "r²SCAN+rVV10", "program": "dft", "energy_above_hull_meV_per_atom": 15, "magnetic_order": "none"}, "notes_on_the_results": {"notes": ["Every transition is moved up by 0.22 eV, which without the coupling would make the least direct gap 1.44 eV, as in HSE06. The coupling narrows r²SCAN's least direct gap by 0.70 eV, to 0.53 eV, which the shift makes 0.74 eV. It narrows r²SCAN's band gap by 0.70 eV, and the same change turns the 1.44 eV in HSE06 into 0.74 eV.", "Some polarisation reaches 1 per μm at 0.81 eV, and at 1.06 eV all of them do, a spread of 0.26 eV. By axis, it is first reached at 0.81 eV across c and 1.06 eV along c.", "Up to 8 eV, the mean ε₂, smoothed, has peaks of 12 at 3.7 eV, 14 at 4.9 eV and 4.4 at 7.6 eV.", "Light of 589 nm lies above the direct gap, so the index there is the real part of a complex one, which we haven't tested and which can change fast with the wavelength. The mean index rises by 0.1349 from 656 to 486 nm, for an Abbe number of 20.2, which doesn't count, since the crystal absorbs at or near those wavelengths.", "Sunlight (AM1.5G) offers 58.0 mA/cm² above the band gap of 0.74 eV, of which a film 500 nm thick on a mirror, with no reflection at its front, absorbs 52.7. With only the radiative loss of a perfect absorber with that gap, a film's efficiency would be 22.5%.", "Without the coupling, by the same functional and shift, absorption would reach 1 per μm at 1.92 eV, which is 0.48 eV above its band gap of 1.44 eV; the spread between polarisations would be 0.35 eV; at 589 nm the absorption would be 1.9 per μm and the index 3.73; a film's efficiency would be 20.9%."]}, "run_times": {"this_property": ["r²SCAN single point, 2 runs (9 atoms): 6 s (36 k-points) and 13 s (225 k-points) on 4 vCPUs (AMD EPYC).", "r²SCAN single point with band energies, 2 runs (9 atoms, 36 k-points): 7 s (bands at 5 k-points) and 18 s (bands at 59 k-points) on 4 vCPUs (AMD EPYC).", "HSE06 single point (9 atoms, 98 k-points): 21 s on 16 vCPUs (AMD EPYC).", "r²SCAN+SOC single point with band energies (9 atoms, 36 k-points, with a search for the band edges over many further k-points): 12 s on 16 vCPUs (AMD EPYC).", "r²SCAN+SOC single point with independent-particle optics (9 atoms, 225 k-points, 6,075-point k-mesh for the optics, 110 empty bands): 25 min on 32 vCPUs (AMD EPYC).", "r²SCAN single point with independent-particle optics (9 atoms, 225 k-points, 6,075-point k-mesh for the optics, 55 empty bands): 2.8 min on 16 vCPUs (AMD EPYC).", "r²SCAN single point with independent-particle optics (9 atoms, 98 k-points, 55 empty bands): 6.8 min on 4 vCPUs (AMD EPYC).", "Together these used 15 vCPU-hours."]}}